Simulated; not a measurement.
{"material": "amorphous SiO₂/largely crystalline HfO₂ with an oxide layer of 75% Mg and 25% Ca", "family": "dipole layers between amorphous silica and largely crystalline hafnia", "design": {"dopant": "Mg", "codopant": "Ca", "share": 25}, "added_cations_1e14_per_cm2": {"Ca": 1.81, "Mg": 5.44}, "method": "Learned potentials made this structure. NEP89 quenched the two films, and PET-MAD relaxed them, and then, with every mass set to 25 u, melted the middle of the stack at 5000 K, held it at 3200 K for 4.5 ps, cooled it to 1400 K in 9 ps and then to 100 K, and relaxed it. r²SCAN at 500 eV (PAW, Γ point, dipole correction) then relaxed it for up to 12 steps, towards 0.12 eV/Å. Atoms tagged 0 stayed where the potentials put them, and those tagged 2 moved as one body. The undoped stacks' and crystalline oxides' values were calculated beforehand in the DFT code, with the same PAW files. A threshold shift is the vacuum step of a blank, which is the same stack with a layer of HfO₂, less this stack's.", "check_against_measurements": "This method missed its check: for six elements, differences between mean shifts were 0.32 V off, where 0.25 was allowed and predicting no change gives 0.44. That supports a large change's direction, and not its size. The other quantities are unchecked. No measured shift was compared for Ca.", "limits": "There is no silicon channel, gate metal or fixed charge, and the layer was put at the interface by hand. The potentials have no explicit long-range electrostatics. PET-MAD's energies favour large dipoles more than r²SCAN's do, so it probably exaggerates differences between layers. The slab's free faces can set its gap. The melt's height is fixed by an assumed volume for each oxide, which the added thickness mostly repeats.", "note": "This is one small glass. Its step scatters from glass to glass by 0.6 to 1.2 V, depending on the layer, so only the mean of many is a prediction. A state's shares are as the DFT code divides it among the atoms, and another division would give other shares.", "zero_of_the_shifts": "The blank only adds HfO₂ to HfO₂, which should shift nothing, yet its vacuum step lies 0.26 ± 0.05 V from that of the stack with no layer, for an unknown cause. So the zero of these shifts is unsure by about that much, and those from the blank were mostly more negative than the measured ones.", "threshold_shift_of_all_cells_V": {"mean": -0.391, "standard_error": 0.074, "cells": 128, "mean_from_the_stack_with_no_layer": -0.126}, "r2SCAN": {"vacuum_step_hafnia_less_silica_eV": 0.106, "slab_gap_eV": 3.879, "highest_filled_state_shares": {"O": 0.95, "Si": 0.0, "Hf": 0.05, "Mg": 0.0, "Ca": 0.0}, "lowest_empty_state_shares": {"O": 0.67, "Si": 0.19, "Hf": 0.0, "Mg": 0.11, "Ca": 0.02}, "threshold_shift_V": -1.568, "largest_force_left_eV_per_angstrom": 0.104, "dopants": {"Ca": {"effective_coordination_number": 4.52, "oxygen_bond_angstrom": 2.365, "share_of_its_oxygens_on_Si": 0.67, "share_of_its_oxygens_on_Hf": 0.44}, "Mg": {"effective_coordination_number": 3.9, "oxygen_bond_angstrom": 1.988, "share_of_its_oxygens_on_Si": 0.73, "share_of_its_oxygens_on_Hf": 0.41}}, "Si_O_Si_bridges": 39, "oxygens_on_one_Si": 18, "O_O_bonds": 0}, "structure_from_the_learned_potentials": {"cell_angstrom": [10.5, 10.5, 28.0], "elements": "O Si O O O O O O O O O O O Si Si Si O O Si Si O O O O Si Si O Si Si O Si O Si O O O O Si O Si Si O O O Si O O O O O Si O O O O O O O Si O Si O Si O O Si Si Si Si O O O Hf O O Hf Hf O O O O O O O O O O O O Hf O O O Hf O Hf O O O O O O Hf O Hf O O Hf Hf Hf O O Hf O O O Hf Hf O O O O Hf O Hf Hf O Hf O Hf O Hf O O Hf Hf O O O Hf O O O Hf Mg O Ca O O O O Ca Mg Mg Mg O Mg Mg O O", "tags": "0110011100010000110011011111000110010011100000101001011000011110001100111112112222211121222111121121222111221121222211221121212211222112221112121111111111111111", "positions_angstrom": [[9.02, 7.674, 6.059], [0.222, 3.148, 13.897], [1.016, 6.416, 10.692], [6.569, 7.898, 8.668], [5.704, 0.952, 7.71], [3.414, 5.458, 10.268], [7.423, 5.604, 14.246], [2.348, 1.815, 9.71], [7.184, 9.766, 6.121], [5.627, 4.313, 5.493], [6.888, 3.154, 7.377], [0.017, 3.116, 12.316], [9.786, 10.264, 6.018], [10.114, 6.482, 6.397], [3.222, 9.884, 6.339], [6.782, 3.162, 5.749], [1.991, 3.263, 17.248], [4.304, 6.107, 12.788], [4.653, 4.762, 6.758], [9.652, 3.538, 6.033], [5.731, 6.257, 10.461], [1.53, 6.26, 13.36], [3.261, 10.345, 7.891], [5.672, 2.534, 9.774], [8.385, 4.83, 15.281], [1.963, 5.88, 9.516], [1.957, 9.763, 10.08], [0.669, 6.928, 12.198], [9.175, 4.836, 8.655], [6.327, 1.685, 5.258], [5.993, 0.391, 6.186], [6.933, 0.014, 9.66], [2.43, 9.093, 11.459], [0.166, 2.249, 5.892], [3.303, 5.57, 6.334], [4.141, 4.244, 14.622], [5.41, 5.811, 7.724], [2.508, 6.942, 6.751], [9.0, 10.153, 13.849], [6.276, 1.122, 10.628], [7.634, 9.036, 9.375], [2.224, 7.022, 8.343], [3.272, 8.268, 6.258], [9.987, 6.098, 7.989], [8.67, 9.215, 6.549], [1.891, 0.118, 5.717], [8.271, 8.619, 10.758], [4.352, 3.371, 7.595], [7.171, 1.606, 11.837], [10.084, 5.055, 5.586], [0.534, 0.724, 6.421], [9.55, 4.301, 10.112], [1.067, 7.062, 6.039], [4.809, 0.567, 11.071], [9.74, 4.347, 14.477], [8.748, 9.251, 8.171], [8.274, 3.358, 5.177], [9.363, 3.619, 7.616], [5.638, 2.512, 8.183], [5.308, 0.202, 13.641], [9.254, 0.596, 15.168], [3.533, 7.94, 11.104], [3.302, 2.875, 14.317], [4.597, 10.316, 5.618], [0.81, 0.624, 8.05], [6.348, 6.304, 8.924], [4.218, 0.684, 12.565], [4.304, 6.486, 11.261], [2.168, 0.381, 8.94], [7.698, 5.417, 8.919], [10.332, 1.81, 14.778], [1.615, 4.364, 9.1], [3.08, 6.035, 14.532], [0.268, 5.79, 18.423], [7.271, 8.645, 19.159], [2.045, 0.585, 22.39], [2.074, 9.895, 18.72], [2.967, 10.132, 12.587], [3.794, 6.984, 22.822], [3.794, 9.791, 22.762], [7.293, 9.793, 22.77], [7.296, 1.734, 22.821], [3.795, 4.542, 22.768], [8.647, 5.654, 16.684], [3.833, 0.644, 19.009], [7.194, 3.384, 19.036], [9.035, 4.588, 20.814], [3.865, 8.643, 19.113], [9.044, 7.31, 21.006], [9.044, 0.588, 22.392], [5.543, 9.836, 20.809], [5.41, 0.849, 17.066], [3.767, 5.928, 18.846], [5.595, 10.042, 18.684], [0.309, 8.658, 19.189], [2.045, 5.836, 22.395], [3.871, 7.672, 15.235], [5.633, 6.042, 16.969], [9.034, 9.837, 20.808], [7.381, 3.602, 15.654], [7.293, 4.544, 22.776], [5.544, 4.588, 20.813], [5.546, 0.587, 22.394], [3.663, 2.203, 12.853], [5.514, 4.755, 18.698], [9.81, 0.252, 16.666], [3.795, 1.732, 22.82], [0.296, 3.173, 21.294], [0.409, 1.962, 17.559], [2.037, 4.78, 18.562], [2.042, 4.584, 20.812], [5.353, 3.404, 17.152], [3.797, 8.422, 21.291], [2.046, 2.057, 21.003], [5.545, 7.309, 21.009], [2.042, 9.833, 20.807], [3.804, 7.344, 17.35], [9.072, 4.593, 18.619], [0.293, 9.792, 22.76], [0.296, 6.984, 22.82], [7.488, 0.605, 18.485], [9.0, 8.295, 17.261], [0.295, 8.421, 21.29], [9.12, 2.941, 17.371], [7.295, 3.178, 21.297], [9.122, 9.86, 18.621], [7.296, 6.986, 22.823], [3.796, 3.173, 21.294], [0.324, 3.396, 19.18], [7.094, 2.189, 17.16], [0.297, 1.733, 22.819], [9.044, 5.838, 22.398], [5.547, 2.06, 21.008], [7.358, 5.909, 18.938], [7.27, 7.31, 17.544], [5.546, 5.837, 22.398], [9.045, 2.061, 21.006], [0.294, 4.542, 22.765], [5.595, 8.635, 17.164], [3.715, 2.049, 17.533], [3.79, 3.417, 19.155], [2.045, 7.307, 21.005], [2.081, 8.458, 17.267], [7.294, 8.426, 21.294], [0.563, 3.139, 10.411], [7.722, 1.102, 15.417], [8.584, 4.924, 12.182], [1.778, 3.478, 14.268], [2.087, 0.733, 17.201], [3.6, 1.765, 15.408], [0.24, 0.654, 19.018], [4.281, 9.974, 15.456], [3.319, 3.453, 9.514], [7.167, 0.722, 13.547], [0.328, 7.518, 17.56], [2.537, 5.842, 16.574], [5.821, 4.741, 15.428], [9.227, 8.828, 12.377], [1.028, 8.546, 12.135], [9.612, 6.882, 12.507]]}, "structure_after_r2SCAN": {"cell_angstrom": [10.5, 10.5, 28.0], "elements": "O Si O O O O O O O O O O O Si Si Si O O Si Si O O O O Si Si O Si Si O Si O Si O O O O Si O Si Si O O O Si O O O O O Si O O O O O O O Si O Si O Si O O Si Si Si Si O O O Hf O O Hf Hf O O O O O O O O O O O O Hf O O O Hf O Hf O O O O O O Hf O Hf O O Hf Hf Hf O O Hf O O O Hf Hf O O O O Hf O Hf Hf O Hf O Hf O Hf O O Hf Hf O O O Hf O O O Hf Mg O Ca O O O O Ca Mg Mg Mg O Mg Mg O O", "tags": "0110011100010000110011011111000110010011100000101001011000011110001100111112112222211121222111121121222111221121222211221121212211222112221112121111111111111111", "positions_angstrom": [[9.02, 7.674, 6.059], [0.384, 2.684, 13.623], [1.109, 6.147, 10.65], [6.569, 7.898, 8.668], [5.704, 0.952, 7.71], [3.482, 5.329, 10.042], [7.561, 5.124, 14.103], [2.352, 1.79, 9.702], [7.184, 9.766, 6.121], [5.627, 4.313, 5.493], [6.888, 3.154, 7.377], [0.162, 2.652, 12.05], [9.786, 10.264, 6.018], [10.114, 6.482, 6.397], [3.222, 9.884, 6.339], [6.782, 3.162, 5.749], [2.233, 2.671, 16.956], [4.23, 5.721, 12.582], [4.653, 4.762, 6.758], [9.652, 3.538, 6.033], [5.754, 6.205, 10.435], [1.526, 6.002, 13.343], [3.261, 10.345, 7.891], [5.646, 2.482, 9.775], [8.555, 4.285, 15.063], [1.992, 5.753, 9.387], [1.952, 9.713, 10.046], [0.718, 6.642, 12.141], [9.175, 4.836, 8.655], [6.327, 1.685, 5.258], [5.993, 0.391, 6.186], [7.052, 0.044, 9.57], [2.413, 8.903, 11.358], [0.166, 2.249, 5.892], [3.303, 5.57, 6.334], [4.288, 3.818, 14.433], [5.41, 5.811, 7.724], [2.508, 6.942, 6.751], [9.161, 9.784, 13.545], [6.279, 1.042, 10.564], [7.63, 9.018, 9.345], [2.224, 7.022, 8.343], [3.272, 8.268, 6.258], [9.987, 6.098, 7.989], [8.67, 9.215, 6.549], [1.891, 0.118, 5.717], [8.21, 8.531, 10.715], [4.352, 3.371, 7.595], [7.112, 1.525, 11.818], [10.084, 5.055, 5.586], [0.534, 0.724, 6.421], [9.597, 4.22, 10.059], [1.067, 7.062, 6.039], [4.87, 0.288, 10.88], [9.879, 3.871, 14.176], [8.748, 9.251, 8.171], [8.274, 3.358, 5.177], [9.363, 3.619, 7.616], [5.638, 2.512, 8.183], [5.448, -0.266, 13.403], [9.467, 0.122, 14.9], [3.513, 7.754, 10.995], [3.455, 2.461, 14.112], [4.597, 10.316, 5.618], [0.81, 0.624, 8.05], [6.348, 6.304, 8.924], [4.338, 0.336, 12.41], [4.288, 6.311, 11.136], [2.168, 0.381, 8.94], [7.698, 5.417, 8.919], [10.536, 1.351, 14.525], [1.639, 4.269, 8.885], [3.149, 5.555, 14.374], [0.499, 5.164, 18.192], [7.54, 8.005, 18.862], [2.308, -0.098, 22.091], [2.312, 9.285, 18.43], [3.019, 9.871, 12.504], [4.057, 6.3, 22.523], [4.057, 9.107, 22.464], [7.556, 9.109, 22.471], [7.559, 1.051, 22.522], [4.058, 3.858, 22.469], [8.897, 5.051, 16.457], [4.083, 0.002, 18.714], [7.438, 2.74, 18.747], [9.297, 3.905, 20.515], [4.125, 7.999, 18.832], [9.306, 6.626, 20.708], [9.306, -0.096, 22.094], [5.806, 9.153, 20.51], [5.639, 0.253, 16.77], [4.011, 5.287, 18.59], [5.859, 9.424, 18.391], [0.564, 8.006, 18.881], [2.308, 5.152, 22.096], [4.082, 7.107, 15.028], [5.856, 5.456, 16.74], [9.296, 9.153, 20.509], [7.581, 3.035, 15.383], [7.555, 3.86, 22.477], [5.806, 3.904, 20.514], [5.808, -0.097, 22.095], [3.872, 1.885, 12.635], [5.759, 4.139, 18.438], [10.066, -0.338, 16.335], [4.057, 1.048, 22.521], [0.558, 2.489, 20.996], [0.66, 1.352, 17.257], [2.269, 4.155, 18.308], [2.305, 3.9, 20.513], [5.579, 2.818, 16.87], [4.059, 7.738, 20.992], [2.308, 1.374, 20.704], [5.808, 6.625, 20.71], [2.305, 9.149, 20.508], [4.069, 6.749, 17.14], [9.328, 3.964, 18.354], [0.555, 9.108, 22.461], [0.558, 6.3, 22.521], [7.739, -0.034, 18.177], [9.264, 7.67, 16.95], [0.558, 7.737, 20.991], [9.366, 2.334, 17.078], [7.557, 2.494, 20.998], [9.385, 9.214, 18.323], [7.559, 6.302, 22.524], [4.058, 2.489, 20.995], [0.583, 2.742, 18.883], [7.316, 1.599, 16.914], [0.559, 1.049, 22.52], [9.306, 5.154, 22.099], [5.81, 1.376, 20.709], [7.605, 5.274, 18.662], [7.528, 6.694, 17.269], [5.808, 5.153, 22.099], [9.308, 1.377, 20.707], [0.556, 3.858, 22.466], [5.849, 8.035, 16.882], [3.958, 1.444, 17.262], [4.039, 2.77, 18.872], [2.307, 6.623, 20.706], [2.348, 7.886, 16.976], [7.557, 7.743, 20.995], [0.585, 2.956, 10.17], [7.935, 0.577, 15.194], [8.626, 4.579, 12.103], [1.93, 3.073, 14.01], [2.347, 0.124, 16.896], [3.774, 1.283, 15.122], [0.495, 0.012, 18.696], [4.388, 9.406, 15.201], [3.345, 3.391, 9.484], [7.296, 0.328, 13.352], [0.611, 6.864, 17.244], [2.664, 5.301, 16.386], [5.996, 4.176, 15.226], [9.35, 8.49, 12.175], [1.038, 8.281, 12.014], [9.648, 6.566, 12.346]]}, "run_times": ["melt and quench of 2 cells with the learned potential PET-MAD, 64 runs (160 atoms): 2,763 to 6,867 s each on 4 vCPUs (AMD EPYC).", "r²SCAN relaxation, 128 runs (160 atoms): 96 to 1,149 s each on 16 vCPUs (AMD EPYC, Intel Xeon).", "HSE06 single point, 4 runs (160 atoms): 396 to 776 s each on 16 vCPUs (AMD EPYC, Intel Xeon)."]}